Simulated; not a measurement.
{"formula": "Fe4BiAs12", "space_group": "Im-3", "property": "altermagnetism and spin splitting", "method": {"name": "r²SCAN", "program": "dft", "known_error": "Its classing of a given order agreed with a second analysis for all 137 antiferromagnets in our tests, so it is as sure as the calculated order and structure."}, "notes": ["In the calculated order, spins are opposed in all of the Fe–Fe pairs at 4.20 Å and in none at 5.95 Å. The real crystal's pattern can be another.", "The values leave out spin–orbit coupling.", "The remaining notes are on the crystal's structure and ground state.", "r²SCAN puts the magnetic metals Cr, Fe and Co too low in energy beside many of their compounds, so one that has been made can seem unstable, most of all where that element is among its competing phases.", "r²SCAN can give a metal moments that are too large, or that the real one lacks, and can choose the wrong order."], "values": {"is_altermagnet": false, "largest_spin_moment_within_a_sphere_μB": 1.35, "best_other_order_less_best_altermagnet_meV_per_magnetic_atom": -9.1}, "structure": {"cell": {"a": 8.408}, "sites": [["Fe", "8c", 0.25, 0.25, 0.25], ["Bi", "2a", 0, 0, 0], ["As", "24g", 0, 0.1502, 0.3442]], "relaxed_in": "r²SCAN", "starting_structure": "a calculated one from the Alexandria database"}, "ground_state": {"method": "r²SCAN", "program": "dft", "energy_above_hull_meV_per_atom": 77, "magnetic_order": "antiferromagnetic"}, "notes_on_the_results": {"notes": ["It isn't an altermagnet, since a translation takes one spin's atoms to the other's, which makes the two spins' bands the same at every k-point. Of the orders that were searched, the best altermagnet lies 9.1 meV per Fe higher. That compares the best order of each sort on the structure and k-points of the search's rougher runs, and so leaves out what each gains by relaxing."]}}